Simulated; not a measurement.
{"formula": "V2CrB2", "space_group": "P4/mbm", "property": "electric field gradients and quadrupole couplings", "method": {"name": "r²SCAN", "program": "dft", "known_error": "In our tests on 74 crystals, none a known magnet or with a U, 83 quadrupole couplings lay typically 10% from the measured ones, but small ones can be far off, and in four salts with nearly degenerate d orbitals Fe's Mössbauer splittings were mostly 1.6 to 3 times too large."}, "notes": ["The gradients are for atoms at rest. Vzz is the tensor's principal value of largest size. A coupling is the size of eQVzz/h, for the isotope's tabulated quadrupole moment Q (Stone, IAEA, INDC(NDS)-0833, 2021).", "The gradients are those of the magnetic state, whose order, uneven filling of the orbitals or slight distortion can give a site a gradient or an asymmetry that the structure's symmetry forbids. Where it makes a site's atoms differ, the largest is given. An NQR line leaves out the hyperfine field of that order, which would split it.", "The remaining notes are on the crystal's structure and ground state.", "r²SCAN puts the magnetic metals Cr, Fe and Co too low in energy beside many of their compounds, so one that has been made can seem unstable, most of all where that element is among its competing phases."], "caution": "Some of these results are doubtful; see the notes after them.", "structure": {"cell": {"a": 5.618, "c": 2.991}, "sites": [["V", "4g", 0.1786, 0.6786, 0], ["Cr", "2b", 0, 0, 0.5], ["B", "4h", 0.3872, 0.8872, 0.5]], "relaxed_in": "r²SCAN", "starting_structure": "a calculated one from the Alexandria database"}, "values": {"sites": {"V": {"Vzz_1e21_V_per_m2": 0.82, "asymmetry": 0.57, "isotope": "51V", "quadrupole_coupling_size_MHz": 1.03, "highest_NQR_line_MHz": 0.213}, "Cr": {"Vzz_1e21_V_per_m2": 1.43, "asymmetry": 0.0, "isotope": "53Cr", "quadrupole_coupling_size_MHz": 5.17, "highest_NQR_line_MHz": 2.59}, "B": {"Vzz_1e21_V_per_m2": 0.18, "asymmetry": 0.69, "Vzz_axis": "along c", "isotope": "11B", "quadrupole_coupling_size_MHz": 0.178, "highest_NQR_line_MHz": 0.096}}}, "ground_state": {"method": "r²SCAN", "program": "dft", "energy_above_hull_meV_per_atom": 20, "magnetic_order": "ferrimagnetic"}, "notes_on_the_results": {"notes": ["By Löwdin's projections, B's p orbital along the axis of Vzz holds 0.91 electrons, and the two across it 0.94 each on average. These counts move charge from anions to cations, so they compare only between sites with like neighbours, and to about 0.03 electron. In our tests an imbalance of under 0.2 electron followed the gradient poorly.", "At V and Cr, a coarser mesh of k-points may change the gradient by up to a quarter, or by 0.04 × 10²¹ V/m² where it is small.", "The remaining notes are on the crystal's structure and ground state.", "DFT often gives a metal weak moments that the real one lacks, so this one's may not be real."]}, "run_times": {"this_property": ["r²SCAN single point with electric field gradients, 2 runs (10 atoms, spin-polarised): 38 s (1,944 k-points) and 1.8 min (4,114 k-points) on 16 vCPUs (AMD EPYC).", "r²SCAN single point (10 atoms, 980 k-points, spin-polarised): 1.7 min on 4 vCPUs (AMD EPYC).", "Together these used 46 vCPU-minutes."]}}